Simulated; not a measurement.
{"formula": "Li2TaNbO6", "space_group": "R3", "property": "point defect", "of": {"defect": "Li on Ta's site"}, "method": {"name": "HSE06 supercell at one k-point, with the atoms relaxed from where r²SCAN left them after a search in PBEsol, and corrected for its size, with r²SCAN's changes of energy in a larger supercell of 190 atoms", "program": "VASP 6.6.1, with our DFT code for the band gap and the permittivities, and pydefect 0.10.1 for the correction", "known_error": "This sort of defect wasn't checked systematically, but donors' levels deeper than 0.1 eV were 0.3 eV from measured ones on average, and anion vacancies' 0.5 eV; those tests had no larger supercell and no relaxation in the hybrid."}, "notes": ["Charges from +4 to −4 were calculated, in a supercell of 80 atoms whose images lie 10.3 Å apart. There, at one mean-value k-point, away from Γ, VASP relaxed 59 defect structures with PBEsol, and then, with r²SCAN, the best at each charge that the defect held. A relaxation stops, often at its first step in the second functional, once it is predicted to gain under 4 meV more in the first or 8 meV in the second, and that gain is counted. One that runs out of steps may have up to 50 meV left. The size correction (after Kumagai and Oba) uses a static permittivity of 29 to 41 by axis.", "This Li has no valence electron left to give once the defect's charge is −4, so at 0 the further holes are on the host's atoms, some of which may have formed a new bond. Only the nearest neighbours are listed, so longer bonds may be left out.", "In such a compound of Nb and Ta, HSE06's gap may be too wide as well as too narrow, and the levels' depths err with it.", "The remaining notes are on the crystal's structure and ground state.", "In a wide-gap oxide of Ti, V, Nb, Ta, Mo or W, the gap in r²SCAN is typically 0 to 15% below the measured edge of absorption, by our tests."], "values": {"host_band_gap_eV": 5.15, "stable_charges": [3, 1, 0, -4], "further_charges_may_be_stable": true, "transition_levels": [{"charges": "+3/+1", "above_valence_band_eV": 0.81, "below_conduction_band_eV": 4.34}, {"charges": "+1/0", "above_valence_band_eV": 1.73, "below_conduction_band_eV": 3.42}, {"charges": "0/-4", "above_valence_band_eV": 2.1, "below_conduction_band_eV": 3.05}]}, "structure": {"cell": {"a": 5.136, "c": 13.84}, "sites": [["Li", "3a", 0, 0, 0], ["Li", "3a", 0, 0, 0.4965], ["Ta", "3a", 0, 0, 0.7152], ["Nb", "3a", 0, 0, 0.2159], ["O", "9b", 0.0456, 0.3437, 0.7814], ["O", "9b", 0.0466, 0.7029, 0.2817]], "relaxed_in": "r²SCAN", "starting_structure": "an ordered model of a disordered alloy, made by putting other elements into a structure from the Materials Project or the Crystallography Open Database and relaxing it with the learned potential PET-OMat"}, "ground_state": {"method": "r²SCAN", "program": "our DFT code", "energy_above_hull_meV_per_atom": 2, "magnetic_order": "none"}, "notes_on_the_results": {"notes": ["VASP then relaxed the perfect cell and nine of the defect's structures in HSE06, on the same lattice. The perfect cell's atoms moved by up to 0.02 Å, which gained 0.12 eV, and the defect's structures were given the same moves beforehand. The valence-band top is the perfect cell's highest level, moved by r²SCAN's step from its k-point to the true top. The gap of 5.15 eV is HSE06's by our DFT code on r²SCAN's structure, plus the 0.05 eV by which relaxing widened it at the cell's k-point. These values leave out spin–orbit coupling, which narrows the ground state's gap by 0.07 eV.", "With r²SCAN, VASP also relaxed the states that are stable or nearly so in a larger supercell, of 190 atoms whose images lie 13.7 Å apart, and corrected them likewise. That changed their energies by +0.05 eV at +1, −0.02 eV at 0, −0.02 eV at −1, +0.02 eV at −2 and +0.18 eV at −4. HSE06 wasn't run in that cell, and its energies at those charges are given the same changes.", "As the Fermi level rises through the gap, the defect's charge goes from +3 to +1, then 0, then −4. (+3/+1) lies 0.81 eV above the valence-band top and 4.34 eV below the conduction-band bottom. It takes more than one electron at once, but there the charge +2 lies 0.02 eV higher, so near that a negative U isn't shown. (+1/0) lies 1.73 eV above the valence-band top and 3.42 eV below the conduction-band bottom. (0/−4) lies 2.10 eV above the valence-band top and 3.05 eV below the conduction-band bottom. It takes more than one electron at once (negative U), and there the charge −1 lies 0.10 eV higher, −2 lies 0.80 eV higher and −3 lies 0.52 eV higher.", "Counting from the valence-band top, the study from r²SCAN's energies, in HSE06's gap of 5.10 eV on r²SCAN's structure, has (+1/0) at 1.74 eV; (0/−4) at 1.99 eV.", "At a charge of −4, it has 6 O at 2.07 to 2.11 Å and 1 Li at 2.44 Å, where Ta had 6 O at 1.89 to 2.09 Å, and one Li atom has moved 1.6 Å towards the defect's site. At a charge of 0, it has 6 O at 1.87 to 2.10 Å, where Ta had 6 O at 1.89 to 2.09 Å, and lies 0.5 Å off the site, and one O atom has moved 1.8 Å off its site. At a charge of +1, with one unpaired electron and 94% of the atoms' spin on three O, it has 5 O at 1.82 to 2.16 Å, where Ta had 6 O at 1.89 to 2.09 Å (of which 1 O is now 2.24 Å away), and lies 0.7 Å off the site, and one O atom has moved 1.8 Å off its site. At a charge of +3, with one unpaired electron and 68% of the atoms' spin on three O, it has 5 O at 1.80 to 2.11 Å, where Ta had 6 O at 1.89 to 2.09 Å (of which 1 O is now 2.71 Å away), and lies 0.9 Å off the site, and one O atom has moved 1.6 Å off its site.", "At a charge of +4 the run of a structure that isn't among the stable ones in r²SCAN didn't finish soundly, and is left out.", "The defect's own relaxation in HSE06 gained 0.62 eV at +3, 0.08 eV at +2, 0.03 eV at +1, 0.05 eV at 0, 0.02 eV at −1, 0.02 eV at −2, 0.03 eV at −3 and 0.01 eV at −4.", "The following capture's numbers are only for information, and aren't settled, since one of its two states isn't counted as stable. At a charge of 0 the defect can capture an electron from the conduction-band bottom, which frees 2.95 eV. Its luminescence isn't settled, since with the atoms held the charge of −1 didn't stay on the defect, so these numbers are only for information. The atoms then move, by 7.5 amu^½ Å in mass-weighted distance, and give 2.98 eV to phonons, which is more than that, so it gives off no light. Of that relaxation, 0.24 eV is the correction for the cell's size, mostly for the ions' polarisation beyond it. The motion and its forces are only those within the cell. By the forces that set off that motion, the phonons' mean energy is 14 meV, and so the Huang–Rhys factor is 211. The two states' parabolas cross 0.00 eV up, which is the classical barrier to capture without light. Any error in HSE06's gap passes into these energies. This capture is at the level (0/−1), 2.20 eV above the valence-band top and 2.95 eV below the conduction-band bottom. That isn't among the levels above, since the state at a charge of −1 misses being stable by 0.10 eV where it comes nearest. In that state, with one unpaired electron and 95% of the atoms' spin on two O, it has 5 O at 1.90 to 2.01 Å, where Ta had 6 O at 1.89 to 2.09 Å (of which 1 O is now 2.40 Å away), and lies 0.5 Å off the site, and one O atom has moved 0.9 Å off its site."]}, "run_times": {"this_property": ["Our DFT code, r²SCAN single point (10 atoms, 98 k-points): 5 s on 4 vCPUs (AMD EPYC).", "Our DFT code, HSE06 single point with band energies (10 atoms, 4×4×4 k-mesh, bands at 6 k-points): 18 s on 16 vCPUs (AMD EPYC).", "Our DFT code, r²SCAN single point with band energies (10 atoms, 6×6×6 k-mesh, bands at 4 k-points): 12 s on 4 vCPUs (Intel Xeon Platinum 8488C).", "Our DFT code, r²SCAN DFPT Γ-point phonons, permittivity and Born charges with their ground state (10 atoms, 98 k-points, further k-points of its own for the field's response): 14 s on 16 vCPUs (AMD EPYC).", "pydefect, finite-size charge corrections, 75 runs: 1 to 5 s each on 4 vCPUs, summing to 3.4 min.", "Its runs, timed or not, include those on the perfect crystal, and the semilocal search for the defect's structures."]}}